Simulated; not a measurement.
{"formula": "Sc4RhGa2Al", "space_group": "R-3m", "property": "plasma frequency and Fermi velocity", "method": {"name": "r²SCAN", "program": "The DFT code and BoltzTraP2 26.3.1", "known_error": "In our tests on 28 metals, its plasma frequencies missed the measured ones by 13% in the median and were mostly too high, most of all in the magnets Fe and FeSn, at 1.7 and 2.6 times the measured."}, "notes": ["BoltzTraP2 interpolated the bands from 1030 irreducible k-points. The sums over the Fermi surface are at 300 K, without spin–orbit coupling. The plasma frequency is Drude's, unscreened. All electrons are taken to have one mean free path λ, which isn't calculated. Correlations that make electrons heavier are left out."], "values": {"plasma_frequency_eV": 3.44, "rms_fermi_velocity_1e5_m_per_s": 4.63, "resistivity_times_mean_free_path_1e-16_ohm_m2": 20.1, "lowest_plasma_frequency_eV": 3.42, "highest_plasma_frequency_eV": 3.47, "resistivity_times_mean_free_path_along_best_axis_1e-16_ohm_m2": 19.6, "resistivity_times_mean_free_path_along_worst_axis_1e-16_ohm_m2": 20.3}, "structure": {"cell": {"a": 4.704, "c": 22.951}, "sites": [["Sc", "6c", 0, 0, 0.1203], ["Sc", "6c", 0, 0, 0.3717], ["Rh", "3a", 0, 0, 0], ["Ga", "6c", 0, 0, 0.2484], ["Al", "3b", 0, 0, 0.5]], "relaxed_in": "r²SCAN", "starting_structure": "a calculated one from the Alexandria database"}, "ground_state": {"method": "r²SCAN", "program": "dft", "energy_above_hull_meV_per_atom": 96, "magnetic_order": "none"}, "notes_on_the_results": {"notes": ["The plasma frequency is 3.42 eV in the ab plane and 3.47 along c, with a root mean square of 3.44. On their own k-mesh, these sums have 0.39 states per eV and atom at the Fermi level.", "The resistivity times λ is 20.3 × 10⁻¹⁶ Ω m² in the ab plane and 19.6 along c, with a harmonic mean of 20.1."]}, "run_times": {"this_property": ["r²SCAN single point with band energies, 2 runs (8 atoms, 338 k-points): 11 s (bands at 58 k-points) and 14 s (bands at 144 k-points) on 4 vCPUs (AMD EPYC).", "r²SCAN single point with band energies, 5 runs (8 atoms, 338 k-points): from 12 s (bands at 320 k-points) to 22 s (bands at 1,030 k-points) on 16 vCPUs (AMD EPYC), summing to 75 s.", "BoltzTraP2, band interpolation and Boltzmann transport, 4 runs (8 atoms, 5 bands): from 4 s (58 irreducible k-points) to 11 s (1,030 irreducible k-points) on 4 vCPUs (AMD EPYC), summing to 25 s.", "Together these used 23 vCPU-minutes."]}}